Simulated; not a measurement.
{"formula": "Li2PbGeTe4", "space_group": "Cm", "property": "refractive index and optical absorption", "method": {"name": "r²SCAN+rVV10 by independent particles, moved to HSE06's gap, without excitons, local fields, phonons or spin–orbit coupling", "program": "dft", "known_error": "In our tests on 54 crystals with direct gaps over 1.2 eV, it missed the refractive index measured below the gap by 3% on average, while Abbe numbers were about a quarter too high, and absorption near the edge was often only half the measured."}, "notes": ["If p, d or f levels of Pb and Te form a band edge, spin–orbit coupling mixes them, which can brighten a weak or forbidden transition, though not one that parity forbids, and can shrink the spread between polarisations.", "The onsets share the error of HSE06's gap. In our tests on 56 compounds of Tl, Pb or Bi, HSE06 without spin–orbit coupling missed the measured gap by 0.5 eV on average, and was usually too wide.", "Coordinates of k are in the reciprocal axes of the conventional cell.", "The remaining notes are on the crystal's structure and ground state.", "The ground state's two gaps alone don't show whether spin–orbit coupling has inverted the bands.", "Without spin–orbit coupling, the gap in r²SCAN+rVV10 of a compound of Pb, Bi or Po can be far wider than the real one, as it is in PbTe and Bi₂Te₃."], "caution": "Some of these results are doubtful; see the notes after them.", "values": {"refractive_index_at_long_wavelengths": 3.12, "electronic_permittivity": 9.72, "refractive_index_at_589_nm": 4.07, "refractive_index_at_589_nm_by_polarisation": {"perpendicular to the ab plane": 3.83, "along a": 4.04, "along b": 4.33}, "birefringence_at_long_wavelengths": 0.198, "birefringence_at_589_nm": 0.499, "abbe_number": null, "onset_of_direct_absorption_at_1_per_μm_eV": 1.64, "onset_above_band_gap_eV": 0.51, "onset_of_direct_absorption_at_10_per_μm_eV": 2.1, "direct_absorption_at_589_nm_per_μm": 10, "efficiency_of_an_ideal_solar_cell_0.5_μm_thick_by_direct_absorption_percent": 19.8}, "structure": {"cell": {"a": 8.682, "b": 10.469, "c": 6.817, "beta": 129.08}, "sites": [["Li", "4b", 0, 0.2491, 0], ["Pb", "2a", 0.0505, 0, 0.5623], ["Ge", "2a", 0.4969, 0, 0.4871], ["Te", "2a", 0.1301, 0, 0.0774], ["Te", "2a", 0.5227, 0, 0.8872], ["Te", "4b", 0.1683, 0.2955, 0.4997]], "relaxed_in": "r²SCAN+rVV10", "starting_structure": "a calculated one from the Alexandria database"}, "ground_state": {"method": "r²SCAN+rVV10", "program": "dft", "energy_above_hull_meV_per_atom": 36, "magnetic_order": "none"}, "notes_on_the_results": {"notes": ["Every transition is moved up by 0.42 eV, which makes the least direct gap 1.14 eV, as in HSE06. That is also its band gap.", "The transition across r²SCAN+rVV10's least direct gap, at the zone-boundary point k = (1, 0, −0.5), is forbidden or nearly so: its Kane energy 2|p|²/m is under 0.01 eV. The first transition at that point whose mean Kane energy is 1 eV or more lies 1.74 eV higher.", "Direct absorption that is under 1 per μm, but can still matter in a thick piece, begins at the least direct gap of 1.14 eV.", "Some polarisation reaches 1 per μm at 1.59 eV, and at 1.79 eV all of them do, a spread of 0.20 eV. The first polarisation lies along b and the last at 12° from a, 90° apart.", "Up to 8 eV, the mean ε₂, smoothed by 0.1 eV, has peaks of 14 at 3.4 eV and 10 at 5.6 eV.", "Light of 589 nm lies above the direct gap, so the index there is the real part of a complex one, which we haven't tested and which can change fast with the wavelength. The mean index rises by 0.1992 from 656 to 486 nm, for an Abbe number of 15.4, which doesn't count, since the crystal absorbs at or near those wavelengths.", "Sunlight (AM1.5G) offers 43.1 mA/cm² above the band gap of 1.14 eV, of which a film 500 nm thick on a mirror, with no reflection at its front, absorbs 25.9. With only the radiative loss of a perfect absorber with that gap, a film's efficiency would be 19.8%.", "Spin–orbit coupling, which is left out, narrows the least direct gap by 0.06 eV, and may move the onsets by as much."]}, "run_times": {"this_property": ["HSE06 single point with band energies (8 atoms, 60 k-points, bands at 5 k-points): 47 s on 16 vCPUs (Intel Xeon).", "r²SCAN+rVV10 single point with independent-particle optics (8 atoms, 5×5×5 k-mesh, 92 bands, k·p interpolation between the k-points): 54 s on 4 vCPUs (AMD EPYC).", "r²SCAN+rVV10 single point with independent-particle optics (8 atoms, 5×5×5 k-mesh, 1 k-point for the optics, 14 empty bands): 58 s on 4 vCPUs (Intel Xeon).", "Together these used 20 vCPU-minutes."]}}